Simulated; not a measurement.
{"formula": "SrMg2CrN4", "space_group": "Pmn2_1", "property": "orbital make-up of the electronic states", "method": {"name": "r²SCAN, with Löwdin's projections of the states", "program": "our DFT code", "known_error": "In our tests on 61 crystals, our DFT code and VASP agreed within 0.05 eV on a centre and 1 point on a share nine times in ten, but another choice of orbitals often changes a share by 10 to 60% of itself, and typically moves a centre by 0.1 eV, or by 0.3 for an early metal's d and 0.7 for a metal's p."}, "notes": ["Our DFT code projects the states on free atoms' orbitals, made orthogonal by Löwdin's method, and our own script averages over energy, so counts and shares are approximate.", "A shell's centre is the mean energy of the middle 80% of its filled states, over all its element's atoms, and its marks are the means around their 10% and 90% points. Its count includes its share of the bonds, so a formally empty shell has one too.", "What a shell has below the lowest energy that is counted, as in the 2s bands of N, O and F, is left out, so its count can be short.", "Energies are from the valence-band top, and states are counted down to −12 eV. A shell may have gaps between its marks, so its centre is a mean and needn't be a level. Weight in a distant band can pull a mark far out, and the centre too.", "The shares of the highest filled and the lowest empty state are means over any states that are degenerate with them. Those within 0.3 eV can differ, since a flatter band nearby can outweigh that state.", "The rest of the states lies in shells that aren't named, such as most elements' outer s, or in no orbital, as between the atoms. Most metals' empty p shells aren't projected on, so their neighbours' counts and shares take in part of that weight.", "The empty d shell of Sr is projected on for the shares, and not for the counts.", "The d shell of Sr is wide enough to take in part of the neighbours' states, so its weight in the filled states can be too high.", "The remaining notes are on the crystal's structure and ground state.", "The gap in r²SCAN is typically 20 to 30% too narrow, by our tests."], "values": {"filled_shells": {"Cr 3d": {"electrons_per_atom": 4.2, "centre_eV": -3.44, "lower_mark_eV": -4.3, "upper_mark_eV": -2.4}, "N 2p": {"electrons_per_atom": 4.5, "centre_eV": -2.19, "lower_mark_eV": -4.0, "upper_mark_eV": -0.4}}, "shares_within_0.3_eV_of_the_valence_band_top_percent": {"N 2p": 93, "Sr 4d": 3, "Cr 3d": 1, "the rest": 4}, "shares_within_0.3_eV_of_the_conduction_band_bottom_percent": {"Cr 3d": 56, "N 2p": 26, "Sr 4d": 6, "the rest": 12}, "shares_of_the_highest_filled_state_percent": {"N 2p": 94, "Sr 4d": 1, "the rest": 4}, "shares_of_the_lowest_empty_state_percent": {"Cr 3d": 59, "N 2p": 21, "Sr 4d": 4, "the rest": 16}}, "structure": {"cell": {"a": 7.235, "b": 5.597, "c": 5.391}, "sites": [["Sr", "2a", 0, 0.1592, 0], ["Mg", "4b", 0.2433, 0.333, 0.4862], ["Cr", "2a", 0, 0.8011, 0.4772], ["N", "2a", 0, 0.1175, 0.512], ["N", "2a", 0, 0.739, 0.1604], ["N", "4b", 0.1924, 0.6755, 0.6116]], "relaxed_in": "r²SCAN", "starting_structure": "a calculated one from the Alexandria database"}, "ground_state": {"method": "r²SCAN", "program": "our DFT code", "energy_above_hull_meV_per_atom": 43, "magnetic_order": "none"}, "run_times": {"this_property": ["Our DFT code, r²SCAN single point with density of states, 2 runs (16 atoms, 100 k-points, 880-point k-mesh for the density of states): 39 to 41 s each on 16 vCPUs (AMD EPYC).", "Of these, the runs added for the analysis of the shells (methods run: r²SCAN) used 10 vCPU-minutes.", "Of these, the runs added for the analysis of the band edges (methods run: r²SCAN) used 11 vCPU-minutes.", "A calculation may also rest on runs that weren't added for it."]}}